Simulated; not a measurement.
{"material": "A free film of tetragonal (P4₂/nmc) HfO2 with (100) faces, 8 layers of cations thick, at its crystal's own lattice, with 3 × (O replaced by NH) on each face of the cell", "series": ["A free film of tetragonal (P4₂/nmc) HfO2 with (100) faces, 8 layers of cations thick, at its crystal's own lattice, with both faces ended alike. What changes is the ending.", "A free film of HfO2 with faces that come from the fluorite cube's {110}, 8 layers of cations thick, at its crystal's own lattice, with 3 × (O replaced by NH) on each face of the cell. What changes is the phase and its face.", "A free film of tetragonal (P4₂/nmc) HfO2 with (100) faces, 8 layers of cations thick, at its crystal's own lattice, with n × (O replaced by NH) on each face of the cell. What changes is the number n.", "A free film of a compound in the phase tetragonal (P4₂/nmc) with (100) faces, 8 layers of cations thick, at its crystal's own lattice, with 3 × (O replaced by NH) on each face of the cell. What changes is the compound."], "method": "Plane-wave PAW DFT in VASP 6.6.1, with static nuclei and a 600 eV cutoff, on a neutral periodic film of Hf16O26N6H6 with 14 Å of vacuum and a dipole correction. It was cut from the crystal's r²SCAN+rVV10 structure (indexed on a cell of 3.565, 3.565 and 5.157 Å at 90.0°, 90.0° and 90.0°), with a face of 5.157 × 7.131 Å at 90.0°. Energies are on a 2×1 k-mesh that is shifted off Γ. Levels are on a 2×2 one with Γ, which can miss a band's edge, and so are HSE06's energies, as differences from r²SCAN+rVV10's. One-shot HSE06 is HSE06's energy and levels on r²SCAN+rVV10's orbitals, without self-consistency. There is no vibrational energy, substrate or electrode. The learned potential PET-MAD, with an electrostatic term of ours, relaxed 833 arrangements of a face on 1 cut of the crystal, with the inside held, and then 64 whole films. It also relaxed 6 starts made from the forms that like films take at another thickness or strain, in a smaller cell or in a like compound. With steps from PET-MAD, r²SCAN+rVV10 relaxed 5 structures, and this is the lowest that keeps the phase. The others ended -0.03, +0.17, -0.47 and -0.59 eV from it. One that only DFT keeps may have little or no barrier against leaving its phase. No larger cell was searched, and no other phase unless this film or a like one fell into it. Every atom was free, with no symmetry. The other functionals' values are single points on that structure and on its crystal's. By our own marks, a film keeps its phase if at most a twentieth of its middle layers' bonds break, as few are new, and as vectors they lie within 0.3 Å of the crystal's on average, and keep 40% of the differences between their lengths. A bond that moves by over 1.2 Å counts as broken.", "known_errors": ["We have no measured energy for this sort of ending.", "The crystals' ionisation energies in HSE06, one-shot or self-consistent, against 9 from photoemission on oxides and GaN: 7% off on average (our mark is 10%), and 3 are too large in size; the changes between them are 71% off (mark 50%), and 24 of 27 go the right way. This missed our marks.", "A search with twice the effort, from another seed, found a lower form, by over 0.02 J/m², in 3 of 34 films with an ending or moved ions that keep their phase. The largest gain was 0.09 J/m², or 8% of their mean surface energy.", "The records give the forms so found, but a film with no such start may have missed as much.", "With hydrogen on the faces, the levels depend on which of several nearly tied arrangements is lowest. In 33 of our first 94 watered films with several forms, those within 0.1 eV of each other differed by over 0.5 eV in the vacuum's step, and by up to 1.9 eV, or 30% of an ionisation energy.", "In PBEsol, Quantum ESPRESSO's energies for each area differ from VASP's by 1.1% on average, in 82 of our bare films.", "On average over the 348 of our bare HfO2 films that had both, one-shot HSE06 differs from self-consistent HSE06 by 0.3% in the energy for each area, +0.05 eV (+0.6%) in the ionisation energy and +0.13 eV (+2.5%) in the gap.", "Another code, our DFT code, with its own PAW files, puts the polar, antipolar and tetragonal crystals' r²SCAN+rVV10 energies over the monoclinic's within 2.1 meV per cation of VASP's, and within 3.5%."], "doubts": ["Some of these results are doubtful; see the notes after them."], "thickness_at_the_crystal's_density_nm": 1.43, "r²SCAN+rVV10_phase": "Of the 96 bonds that its middle has as cut, it has broken 2, and it has made 0 new. As vectors they lie 0.27 Å from the crystal's, and have 74% of the differences between their lengths. The coordination there is 6.9. So it keeps its phase. It is only metastable, as another film that was found lies 0.59 eV a cell (37 meV per cation) lower in r²SCAN+rVV10, at the same lattice. Of the 96 bonds that that one's middle has as cut, it has broken 10, and it has made 0 new. As vectors they lie 0.59 Å from the crystal's, and have 0% of the differences between their lengths. The coordination there is 6.2. So it has left its phase, as it was cut. Of the compound's crystals that we calculated, each turned and strained to fit, the nearest to its middle is tetragonal (P4₂/nmc), with the atoms a root-mean-square 0.33 Å off, and the next is monoclinic (P2₁/c), at 0.35 Å. That is no close fit.", "energies": {"about": "The film's energy over that of its crystal and the gases, for the area of its two faces, so it's their mean. The cell takes up 6 NH3 and gives off 6 H2O, as free molecules at 0 K.", "surface_energy_J_per_m2": {"r²SCAN+rVV10": 3.094, "r²SCAN": 2.872, "PBEsol": 2.6, "LDA": 2.871, "one-shot HSE06": 2.618, "HSE06": 2.613, "spread_as_percent_of_the_main_value": 16}, "the_compound's_usual_phase": "monoclinic (P2₁/c)", "the_film's_energy_over_that_phase's_crystal_and_the_gases_meV_per_cation": {"r²SCAN+rVV10": 1015.5, "r²SCAN": 971.4, "PBEsol": 880.7, "LDA": 938.3, "one-shot HSE06": 906.5, "HSE06": 904.4}, "its_own_crystal's_part_of_that_meV_per_cation": {"r²SCAN+rVV10": 127.8, "r²SCAN": 147.5, "PBEsol": 134.8, "LDA": 114.6, "one-shot HSE06": 155.5, "HSE06": 154.7}, "coverage": "8.16 × (O replaced by NH) per nm²", "energy_of_the_change_from_the_bare_film_eV": {"for": "each (O replaced by NH)", "r²SCAN+rVV10": 1.111, "r²SCAN": 1.168, "PBEsol": 1.048, "LDA": 1.055, "one-shot HSE06": 1.103, "HSE06": 1.105, "methods_agree_on_the_sign": "yes"}}, "r²SCAN+rVV10_stress": {"about": "The film's stress beyond its crystal's, as the mean of its two faces. It's positive where a face would shrink, and x is along the cell's first axis.", "surface_stress_N_per_m": {"xx": 0.0, "yy": 7.92, "xy": 0.01}}, "levels_eV": {"the_top's_vacuum_over_the_bottom's": {"r²SCAN+rVV10": 0.0, "r²SCAN": 0.0, "PBEsol": 0.0, "LDA": 0.0, "HSE06": -0.01}, "about_the_edges": "Against the vacuum beside each face. The film's own edges are its last filled and first empty levels, wherever in the film they lie. The crystal's edges are those of the bulk, placed by the mean potential at the middle layers' cations, so they leave out surface states and confinement.", "the_film's_own_edges": {"r²SCAN+rVV10": {"top": {"ionisation_energy": 4.68, "electron_affinity": 0.94}, "bottom": {"ionisation_energy": 4.69, "electron_affinity": 0.94}, "gap": 3.75}, "one-shot HSE06": {"top": {"ionisation_energy": 5.28, "electron_affinity": 0.85}, "bottom": {"ionisation_energy": 5.29, "electron_affinity": 0.85}, "gap": 4.44}, "HSE06": {"top": {"ionisation_energy": 5.2, "electron_affinity": 0.88}, "bottom": {"ionisation_energy": 5.2, "electron_affinity": 0.88}, "gap": 4.32}}, "the_crystal's_edges": {"r²SCAN+rVV10": {"top": {"ionisation_energy": 5.44, "electron_affinity": 0.27}, "bottom": {"ionisation_energy": 5.44, "electron_affinity": 0.27}, "gap": 5.17}, "one-shot HSE06": {"top": {"ionisation_energy": 6.15, "electron_affinity": -0.2}, "bottom": {"ionisation_energy": 6.15, "electron_affinity": -0.19}, "gap": 6.34}, "HSE06": {"top": {"ionisation_energy": 6.04, "electron_affinity": -0.2}, "bottom": {"ionisation_energy": 6.04, "electron_affinity": -0.2}, "gap": 6.24}}}, "r²SCAN+rVV10_structure": {"about": "Coordinations are Hoppe's effective ones, with their weighted bond lengths. An anion's charge is Bader's, with its hydrogens'. A face's anions are those down to 1.2 Å under its outer layer of cations.", "space_group_within_0.05_A": "P-1", "its_cut_leaves_two_like_faces": true, "the_crystal": {"coordination": 6.8, "bond_A": 2.143, "bader_charge_e": 2.67, "anions": ["8 O on 4 cations at 2.21 Å, -1.34 e"]}, "layers_of_cations_from_the_top": {"coordination": [5.6, 6.6, 7.0, 6.8, 6.8, 7.0, 6.6, 5.6], "bond_A": [2.14, 2.153, 2.168, 2.148, 2.148, 2.168, 2.152, 2.14], "bader_charge_e": [2.52, 2.6, 2.65, 2.67, 2.67, 2.65, 2.6, 2.52]}, "spacings_between_them_A": [1.518, 1.874, 1.811, 1.748, 1.811, 1.874, 1.518], "their_changes_from_the_crystal's_percent": [-14.8, 5.1, 1.6, -2.0, 1.6, 5.1, -14.8], "each_face's_anions_and_any_foreign_ones_inside": {"top": ["1 NH on 3 cations at 2.24 Å, -1.23 e", "1 NH2 on 2 cations at 2.36 Å, -0.66 e", "2 O on 3 cations at 2.13 Å, -1.34 e"], "bottom": ["1 NH on 3 cations at 2.24 Å, -1.23 e", "1 NH2 on 2 cations at 2.36 Å, -0.66 e", "2 O on 3 cations at 2.13 Å, -1.34 e"], "inside": ["2 N on 4 cations at 2.16 Å, -1.69 e"]}, "cell_A": [[5.157, 0.0, 0.0], [0.0, 7.131, 0.0], [0.0, 0.0, 30.4]], "fractional_positions": {"H": "0.9429 0.4962 0.7697; 0.4542 0.0019 0.7419; 0.6786 0.4967 0.7403; 0.8173 0.7517 0.2598; 0.0412 0.2464 0.2581; 0.5533 0.7520 0.2303", "N": "0.8764 0.4982 0.7380; 0.3137 0.0032 0.7184; 0.7868 0.7203 0.6525; 0.7087 0.5279 0.3475; 0.1818 0.2451 0.2815; 0.6195 0.7501 0.2620", "O": "0.8395 0.0049 0.7069; 0.3110 0.4977 0.7017; 0.7937 0.2815 0.6526; 0.2900 0.7785 0.6446; 0.2936 0.2183 0.6443; 0.2033 0.4986 0.5941; 0.6894 0.0119 0.5933; 0.7103 0.4938 0.5836; 0.1701 0.9977 0.5776; 0.2932 0.7376 0.5307; 0.7840 0.7604 0.5306; 0.2878 0.2588 0.5288; 0.7935 0.2394 0.5287; 0.7024 0.0088 0.4713; 0.2081 0.9894 0.4712; 0.7117 0.4878 0.4694; 0.2024 0.5107 0.4693; 0.3257 0.2506 0.4224; 0.7853 0.7545 0.4164; 0.8064 0.2362 0.4067; 0.2922 0.7497 0.4059; 0.2021 0.0300 0.3557; 0.2055 0.4697 0.3554; 0.7020 0.9667 0.3473; 0.1846 0.7505 0.2983; 0.6560 0.2434 0.2931", "Hf": "0.0598 0.7509 0.7000; 0.0788 0.2472 0.6998; 0.5679 0.9927 0.6585; 0.5006 0.5047 0.6414; 0.9915 0.7487 0.5901; 0.9921 0.2462 0.5865; 0.4920 0.0006 0.5320; 0.5012 0.4958 0.5255; 0.9945 0.7526 0.4745; 0.0037 0.2476 0.4680; 0.5037 0.0021 0.4134; 0.5040 0.4997 0.4099; 0.9949 0.7435 0.3586; 0.9277 0.2556 0.3415; 0.4167 0.0011 0.3002; 0.4358 0.4973 0.3000"}}, "notes_on_the_results": {"doubts": ["Any faces with which it leaves its phase are passed over, so its faces needn't be those that it has at other thicknesses.", "No barrier towards the lower film was calculated, so this one may only rest on a shoulder on the way there.", "The bare film leaves this phase, so the energy of the change from it includes that, and is only rough. "]}, "run_times": ["a crystal's r²SCAN+rVV10 relaxation in VASP, with steps from PET-MAD, 6 runs (12 atoms): 264 to 519 s each on 8 vCPUs (AMD EPYC).", "a search of the faces with the learned potential PET-MAD, 5 runs (48 to 54 atoms): 226 to 568 s each on 16 vCPUs (AMD EPYC, Intel Xeon).", "a film's r²SCAN+rVV10 relaxation in VASP, with steps from PET-MAD, 14 runs (48 to 54 atoms): 355 to 2,227 s each on 16 vCPUs (AMD EPYC, Intel Xeon).", "relaxations with the learned potential PET-MAD, 4 runs (48 to 54 atoms): 46 to 108 s each on 8 vCPUs (AMD EPYC, Intel Xeon).", "a film's single points in VASP, in r²SCAN+rVV10, r²SCAN, PBEsol and the LDA, with Bader's charges by critic2, 2 runs (48 to 54 atoms): 603 to 629 s each on 16 vCPUs (AMD EPYC).", "a film's one-shot HSE06 single point in VASP, after one in r²SCAN+rVV10, 2 runs (48 to 54 atoms): 631 to 881 s each on 16 vCPUs (AMD EPYC).", "a film's HSE06 single point in VASP, after one in r²SCAN+rVV10, 2 runs (48 to 54 atoms): 2,950 to 4,315 s each on 32 vCPUs (AMD EPYC).", "a crystal's single points in VASP, in r²SCAN+rVV10, r²SCAN, PBEsol and the LDA, with Bader's charges by critic2, 2 runs (12 atoms): 150 to 288 s each on 8 vCPUs (AMD EPYC).", "a crystal's one-shot HSE06 single point in VASP, after one in r²SCAN+rVV10, 3 runs (12 atoms): 135 to 212 s each on 8 vCPUs (AMD EPYC).", "a crystal's HSE06 single point in VASP, after one in r²SCAN+rVV10, 3 runs (12 atoms): 583 to 969 s each on 32 vCPUs (AMD EPYC).", "a crystal's r²SCAN+rVV10 relaxation in VASP, with steps from PET-MAD, 3 runs (12 to 24 atoms): 415 to 482 s each on 16 vCPUs (AMD EPYC).", "a crystal's single points in VASP, in r²SCAN+rVV10, r²SCAN, PBEsol and the LDA, with Bader's charges by critic2 (12 atoms): 176 s on 16 vCPUs (AMD EPYC).", "a molecule's r²SCAN+rVV10 relaxation in VASP, and its single points in the other functionals, 2 runs (3 to 4 atoms): 344 to 457 s each on 16 vCPUs (AMD EPYC, Intel Xeon)."]}